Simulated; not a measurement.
{"formula": "Ag3Au5", "space_group": "P-1", "property": "relaxed structure and formation energy", "method": {"name": "r²SCAN", "program": "dft", "known_error": "On alloys and other crystals with few anions or none in our tests, it missed measured formation enthalpies by 0.05 eV per atom and volumes by 1.5% on average. Its competing phases and elements may have used any of our builds. Put on one zero, their energies agreed within 0.13 meV per atom in nine of ten, but about one magnetic run in fifty ended in another state."}, "notes": ["A learned potential took the relaxation's first steps, and DFT finished it. No distortion of lower symmetry was looked for, except any that an order of spins or orbitals brings, so the crystal may be unstable against one.", "The values with spin–orbit coupling rest on a further run, with no atom moved. All the others leave it out.", "The hull is built from a list of measured and predicted phases of these elements, in the same method. Most of those were relaxed by a learned potential and then loosely by DFT, which in a few left the potential's cell as it was.", "In our tests the cohesive energies of 22 transition metals missed by 0.4 eV per atom on average, and a compound carries its elements' errors in proportion.", "The states at the Fermi level are averaged over about 0.1 eV.", "A label such as Ag1 counts that element's sites, in the structure's order.", "The formation energy is relative to fcc Ag and fcc Au."], "structure": {"cell": {"a": 5.623, "b": 6.944, "c": 7.666, "alpha": 76.11, "beta": 84.54, "gamma": 74.22}, "sites": [["Ag", "2i", 0.1354, 0.1158, 0.0726], ["Ag", "2i", 0.26, 0.9882, 0.448], ["Ag", "2i", 0.3625, 0.3867, 0.4269], ["Au", "2i", 0.0116, 0.2384, 0.696], ["Au", "2i", 0.1162, 0.6347, 0.6785], ["Au", "2i", 0.2405, 0.5105, 0.0526], ["Au", "2i", 0.3845, 0.867, 0.8201], ["Au", "2i", 0.4929, 0.2574, 0.8016]], "relaxed_in": "r²SCAN", "before_relaxation": {"source": "a calculated one from the Alexandria database", "space_group": "P-1", "cell": {"a": 5.636, "b": 7.034, "c": 7.753, "alpha": 76.45, "beta": 84.43, "gamma": 74.65}, "sites": [["Ag", "2i", 0.1358, 0.1152, 0.074], ["Ag", "2i", 0.26, 0.9883, 0.4491], ["Ag", "2i", 0.3622, 0.3867, 0.4258], ["Au", "2i", 0.0117, 0.2382, 0.6978], ["Au", "2i", 0.1158, 0.6347, 0.6776], ["Au", "2i", 0.2403, 0.51, 0.0519], ["Au", "2i", 0.3848, 0.8663, 0.8212], ["Au", "2i", 0.4922, 0.2578, 0.8007]]}}, "values": {"formation_energy_eV_per_atom": -0.057, "energy_above_hull_meV_per_atom": 13, "cohesive_energy_eV_per_atom": 3.27, "band_gap_eV": 0.0, "states_at_fermi_level_per_eV_per_atom": 0.26, "unenhanced_sommerfeld_coefficient_mJ_per_K2_per_mol_of_atoms": 0.61, "density_g_per_cm3": 15.55, "volume_Å3_per_atom": 17.47, "magnetic_order": "none", "formation_energy_with_spin_orbit_eV_per_atom": -0.053, "band_gap_with_spin_orbit_eV": 0.0, "states_at_fermi_level_with_spin_orbit_per_eV_per_atom": 0.27, "dimensions_of_bonding": 3, "is_polar": false, "nearest_neighbours_Å": {"Ag–Au": 2.87, "Au–Au": 2.87}, "neighbours": {"Ag1": "10 Au at 2.87 to 2.94 Å and 2 Ag at 2.89 and 2.94 Å [anticuboctahedron]", "Ag2": "7 Au at 2.87 to 2.92 Å and 5 Ag at 2.89 to 2.94 Å [anticuboctahedron]", "Ag3": "9 Au at 2.88 to 2.94 Å and 3 Ag (1 at 2.90 and 2 at 2.94 Å) [anticuboctahedron]", "Au1, Au2 and Au4": "6 Au at 2.87 to 2.94 Å and 6 Ag at 2.87 to 2.94 Å [anticuboctahedron]", "Au3": "3 Ag (1 at 2.88, 1 at 2.89 and 1 at 2.92 Å) and 9 Au at 2.89 to 2.95 Å [anticuboctahedron]", "Au5": "5 Ag at 2.87 to 2.94 Å and 7 Au at 2.90 to 2.94 Å [anticuboctahedron]"}, "lowest_mixture_of_other_formulas": [{"formula": "Ag2Au3", "space_group": "P4/m", "share_of_atoms": 0.833, "formation_energy_eV_per_atom": -0.071, "structure_is_from": "OQMD"}, {"formula": "AgAu3", "space_group": "Pm-3m", "share_of_atoms": 0.167, "formation_energy_eV_per_atom": -0.06, "structure_is_from": "the Materials Project"}], "energy_above_that_mixture_meV_per_atom": 13}, "notes_on_the_results": {"notes": ["Another structure of this formula, one from Alexandria in space group Cmmm, lies 12 meV per atom below the crystal. That structure has a formation energy of −0.069 eV per atom and 17.4 Å³ per atom, and is listed with 8 atoms in its primitive cell. On its own mesh of k-points, that structure's gap is zero in r²SCAN.", "No lower state came from starting with parallel spins.", "Its electrons could fill whole bands, but these overlap the next by at least 1.87 eV."]}, "run_times": {"relaxation_and_ground_state": ["The learned potential PET-MAD, first guess at the structure, which DFT may not use (16 atoms): 12 s on 4 vCPUs (AMD EPYC).", "r²SCAN single point, 5 runs (16 atoms): from 14 s (120 k-points, light settings) to 45 s (324 k-points) on 16 vCPUs (Intel Xeon), summing to 2.3 min.", "r²SCAN relaxation, 2 runs (16 atoms): 47 s (140 k-points, 6 steps) and 73 s (324 k-points, 5 steps) on 16 vCPUs (Intel Xeon).", "r²SCAN single point with band energies (16 atoms, 168 k-points, bands at 388 k-points): 55 s on 16 vCPUs (Intel Xeon).", "r²SCAN single point with density of states (16 atoms, 80 k-points, 640-point k-mesh for the density of states): 37 s on 16 vCPUs (Intel Xeon).", "r²SCAN+SOC single point with density of states (16 atoms, 80 k-points, 640-point k-mesh for the density of states): 3.1 min on 16 vCPUs (Intel Xeon).", "Together these used 2.4 vCPU-hours."]}}